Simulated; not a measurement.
{"material": "amorphous Y₀.₆Si₀.₄O₁.₇ on GaN", "family": "amorphous insulators on GaN and silicon carbide", "design": {"channel": "GaN", "host": "Y", "guest": "Si", "share": 0.4, "nitrogen": 0}, "what": "one cell of amorphous Y₀.₆Si₀.₄O₁.₇", "formula": "Y24O68Si16", "method": "Quenched from the melt with the learned potential PET-MAD, which also gave the vibrations, and relaxed with its cell in r²SCAN (our DFT code). The gap with vibrations is from one snapshot, so its difference from the gap at rest is noisy. A gap is at Γ. It passes over one filled level for every 20 anions, and up to as many empty ones that are spread over fewer than ten atoms. The optical permittivity is from r²SCAN in VASP.", "check_against_measurements": {"summary": "Barriers for holes were compared with 18 photoemission values from three groups, mostly of simple oxides on GaN. A change of insulator within one group's values was 0.63 eV off, against 1.03 eV for predicting no change, but among the metal oxides alone it was hardly better than predicting no change. Barriers for electrons failed the same check (1.6 eV off, no better than no change), and oxynitrides, the interface's own dipole and the other properties are unchecked.", "properties": {"barrier for holes": {"bar": "missed, with an error in a change of 0.63 eV, where 0.5 was allowed and predicting no change gives 1.03", "least_change_taken_as_resolved": "0.65 eV"}}, "failed": {"barrier for electrons": "an error in a change of 1.63 eV, against a bar of 0.50 and 1.60 for predicting no change"}}, "known_limit": "Against 12 measured cases on GaN and SiC, ten of this method's conduction edges were within about 0.8 eV, as often high as low. MgO's was about 3 eV too low, and that of an oxide of Al and Ti 1.5 eV too high. So a change in the barrier for electrons between insulators was no better than predicting none.", "caveats": ["By our own rule, a cell is partly crystallised if its cations' strongest Bragg peak is over half a perfect crystal's. Glassy ones have 0.15 to 0.4 of it, and some lie between.", "The hybrid's gaps of these glasses can miss those of real films by about 2 eV either way. Silica's is 9.9 eV against a measured 8.9 (Afanas'ev and Stesmans, 2000), and MgO's barriers on GaN are 2.3 eV for holes and 0.1 for electrons, against a measured 1.2 and 2.8 (Supardan and colleagues, 2019)."], "quench_ps": 13.8, "partly_crystallised": false, "density_g_cm3": 4.088, "optical_permittivity_zz": 3.155, "gap_ev": {"r2scan": 4.958, "hse06": 6.014, "dielectric_dependent_pbe0": 7.389, "dielectric_dependent_pbe0_with_vibrations": 7.068}, "cations": {"Si": {"anions_around": 4.0, "median_bond_angstrom": 1.621}, "Y": {"anions_around": 6.583, "median_bond_angstrom": 2.297}}, "largest_force_left_ev_angstrom": 0.032, "structure_from_learned_potential": {"lattice_angstrom": [[11.471, 0.0, 0.0], [0.0, 11.471, 0.0], [0.0, 0.0, 11.471]], "sites_fractional": [["Y", 0.7149, 0.3385, 0.0781], ["Si", 0.0964, 0.043, 0.056], ["Y", 0.3557, 0.9769, 0.1844], ["O", 0.943, 0.2137, 0.8063], ["Si", 0.6072, 0.7122, 0.729], ["O", 0.7222, 0.4155, 0.4883], ["Si", 0.6269, 0.8338, 0.2394], ["Y", 0.2064, 0.3811, 0.7367], ["O", 0.3555, 0.0282, 0.829], ["O", 0.3396, 0.1455, 0.524], ["O", 0.1695, 0.9974, 0.9443], ["Y", 0.4965, 0.6948, 0.4788], ["O", 0.9573, 0.5712, 0.7521], ["O", 0.9197, 0.5862, 0.2362], ["O", 0.2047, 0.5587, 0.8416], ["O", 0.2883, 0.3256, 0.1182], ["Y", 0.8882, 0.4377, 0.3809], ["O", 0.6579, 0.3109, 0.9016], ["Si", 0.6262, 0.4204, 0.3791], ["Y", 0.512, 0.56, 0.092], ["Si", 0.9644, 0.7541, 0.4929], ["Si", 0.8787, 0.1126, 0.3831], ["O", 0.7204, 0.9815, 0.6966], ["O", 0.2674, 0.3959, 0.3992], ["Y", 0.797, 0.6779, 0.1205], ["O", 0.3692, 0.8963, 0.0184], ["O", 0.3682, 0.2719, 0.8159], ["Si", 0.421, 0.1524, 0.8679], ["Y", 0.5259, 0.9551, 0.7133], ["O", 0.537, 0.0311, 0.4822], ["O", 0.8938, 0.2511, 0.4042], ["O", 0.94, 0.6067, 0.5044], ["O", 0.711, 0.1645, 0.1488], ["O", 0.3579, 0.45, 0.6537], ["O", 0.2613, 0.812, 0.8326], ["Y", 0.7399, 0.1473, 0.8175], ["O", 0.9147, 0.0505, 0.5057], ["Y", 0.9554, 0.2095, 0.6092], ["O", 0.0155, 0.9378, 0.1045], ["Y", 0.084, 0.9419, 0.3033], ["Y", 0.8338, 0.0204, 0.1091], ["O", 0.5134, 0.7869, 0.8078], ["O", 0.5397, 0.5926, 0.6977], ["O", 0.4234, 0.1646, 0.01], ["O", 0.7154, 0.4418, 0.2713], ["Y", 0.5253, 0.4051, 0.7923], ["Y", 0.3653, 0.6456, 0.7752], ["O", 0.4285, 0.5198, 0.9252], ["O", 0.8925, 0.3562, 0.9813], ["O", 0.8774, 0.8093, 0.5897], ["O", 0.324, 0.6148, 0.1291], ["Y", 0.592, 0.1255, 0.2977], ["O", 0.5145, 0.3592, 0.119], ["O", 0.3295, 0.6947, 0.5936], ["O", 0.106, 0.7549, 0.513], ["O", 0.944, 0.8204, 0.371], ["O", 0.0123, 0.1559, 0.0219], ["O", 0.1495, 0.6161, 0.2831], ["O", 0.1521, 0.254, 0.6043], ["O", 0.6329, 0.8038, 0.3782], ["O", 0.7491, 0.0575, 0.3676], ["Si", 0.7022, 0.3522, 0.617], ["O", 0.6974, 0.5367, 0.0296], ["O", 0.0345, 0.8254, 0.7745], ["Si", 0.3975, 0.012, 0.4877], ["Y", 0.1891, 0.8559, 0.6514], ["Y", 0.2423, 0.474, 0.006], ["O", 0.7686, 0.2304, 0.6381], ["O", 0.3519, 0.6824, 0.3492], ["O", 0.7555, 0.86, 0.1809], ["O", 0.182, 0.0778, 0.165], ["O", 0.5594, 0.2972, 0.377], ["O", 0.0509, 0.4112, 0.2532], ["Si", 0.9837, 0.5263, 0.6214], ["Y", 0.8494, 0.8557, 0.7917], ["Y", 0.0672, 0.6868, 0.8904], ["Y", 0.7419, 0.9223, 0.5097], ["O", 0.1168, 0.3363, 0.9101], ["O", 0.4088, 0.1712, 0.2295], ["O", 0.529, 0.5152, 0.4162], ["O", 0.8896, 0.6938, 0.9585], ["O", 0.0863, 0.5664, 0.0688], ["O", 0.5645, 0.3211, 0.6237], ["O", 0.7229, 0.446, 0.7188], ["O", 0.5469, 0.12, 0.8127], ["O", 0.3732, 0.9297, 0.5998], ["Si", 0.1938, 0.1376, 0.5349], ["Si", 0.2898, 0.9276, 0.9114], ["Si", 0.2681, 0.691, 0.2355], ["Y", 0.4126, 0.3392, 0.5066], ["O", 0.5954, 0.7123, 0.1711], ["O", 0.9487, 0.0734, 0.2682], ["O", 0.2241, 0.8225, 0.2124], ["O", 0.9335, 0.4022, 0.5788], ["O", 0.123, 0.5127, 0.6142], ["O", 0.1422, 0.1358, 0.4037], ["Si", 0.0506, 0.5455, 0.2031], ["Si", 0.4135, 0.2593, 0.1179], ["O", 0.8101, 0.0003, 0.9214], ["O", 0.7304, 0.698, 0.7915], ["Si", 0.993, 0.2687, 0.9288], ["Y", 0.2273, 0.5826, 0.4756], ["Y", 0.1864, 0.2734, 0.2782], ["Y", 0.8073, 0.5258, 0.8655], ["O", 0.3267, 0.9673, 0.3766], ["O", 0.544, 0.9467, 0.2198], ["O", 0.1443, 0.0296, 0.6061], ["O", 0.6106, 0.7907, 0.6083]]}, "structure_after_r2scan": {"lattice_angstrom": [[11.9, 0.183, 0.291], [0.183, 10.922, -0.097], [0.291, -0.097, 11.483]], "sites_fractional": [["Y", 0.7102, 0.3397, 0.0837], ["Si", 0.0993, 0.0453, 0.057], ["Y", 0.355, 0.9834, 0.1942], ["O", 0.9348, 0.2135, 0.8042], ["Si", 0.6016, 0.7025, 0.7206], ["O", 0.726, 0.4185, 0.4819], ["Si", 0.6239, 0.8431, 0.2302], ["Y", 0.2057, 0.3722, 0.7317], ["O", 0.369, 0.0275, 0.8459], ["O", 0.3392, 0.1443, 0.52], ["O", 0.176, 0.0058, 0.9415], ["Y", 0.4721, 0.7341, 0.4607], ["O", 0.9479, 0.563, 0.7542], ["O", 0.9261, 0.5877, 0.2312], ["O", 0.2068, 0.5523, 0.8358], ["O", 0.2931, 0.3326, 0.1308], ["Y", 0.8925, 0.4471, 0.3815], ["O", 0.6677, 0.3164, 0.9068], ["Si", 0.6347, 0.4421, 0.3769], ["Y", 0.5032, 0.5726, 0.079], ["Si", 0.9633, 0.7622, 0.4945], ["Si", 0.8774, 0.1147, 0.3826], ["O", 0.7117, 0.9744, 0.7045], ["O", 0.2743, 0.4014, 0.4043], ["Y", 0.7877, 0.6601, 0.1278], ["O", 0.3568, 0.8887, 0.0301], ["O", 0.35, 0.2831, 0.859], ["Si", 0.4182, 0.1589, 0.8903], ["Y", 0.5251, 0.9626, 0.7178], ["O", 0.5442, 0.0412, 0.5136], ["O", 0.9071, 0.2552, 0.4024], ["O", 0.9568, 0.608, 0.5053], ["O", 0.7165, 0.1595, 0.1562], ["O", 0.3649, 0.4299, 0.6639], ["O", 0.2671, 0.8121, 0.8303], ["Y", 0.7408, 0.1478, 0.8131], ["O", 0.9324, 0.041, 0.4894], ["Y", 0.9618, 0.2012, 0.6066], ["O", 0.0267, 0.9303, 0.1025], ["Y", 0.0663, 0.9352, 0.3072], ["Y", 0.8439, 0.0148, 0.0987], ["O", 0.5091, 0.7848, 0.8027], ["O", 0.5379, 0.5765, 0.701], ["O", 0.4311, 0.1579, 0.032], ["O", 0.7243, 0.4712, 0.2696], ["Y", 0.5244, 0.3877, 0.7871], ["Y", 0.3651, 0.6375, 0.7658], ["O", 0.4278, 0.5188, 0.9182], ["O", 0.8863, 0.3601, 0.9853], ["O", 0.8744, 0.8118, 0.5963], ["O", 0.3169, 0.6201, 0.1169], ["Y", 0.5985, 0.1225, 0.3022], ["O", 0.513, 0.3673, 0.1244], ["O", 0.316, 0.6903, 0.5853], ["O", 0.0988, 0.7813, 0.5023], ["O", 0.9273, 0.8143, 0.3719], ["O", 0.0049, 0.1516, 0.0186], ["O", 0.144, 0.6267, 0.276], ["O", 0.1465, 0.2608, 0.5823], ["O", 0.6278, 0.8293, 0.3708], ["O", 0.7472, 0.0762, 0.3905], ["Si", 0.7026, 0.3411, 0.6041], ["O", 0.6857, 0.5381, 0.0268], ["O", 0.0324, 0.8121, 0.7774], ["Si", 0.4134, 0.0105, 0.5008], ["Y", 0.1835, 0.8512, 0.6606], ["Y", 0.2534, 0.4615, 0.9937], ["O", 0.7754, 0.216, 0.6235], ["O", 0.343, 0.6725, 0.339], ["O", 0.7518, 0.858, 0.1714], ["O", 0.1785, 0.0901, 0.1612], ["O", 0.5734, 0.3134, 0.3611], ["O", 0.0606, 0.4117, 0.262], ["Si", 0.988, 0.5227, 0.6228], ["Y", 0.8444, 0.8394, 0.7943], ["Y", 0.0518, 0.6637, 0.8916], ["Y", 0.7357, 0.9187, 0.5136], ["O", 0.1052, 0.3321, 0.8999], ["O", 0.4075, 0.1831, 0.2524], ["O", 0.5352, 0.5367, 0.4237], ["O", 0.8754, 0.6854, 0.9584], ["O", 0.0937, 0.5569, 0.065], ["O", 0.5702, 0.3102, 0.6082], ["O", 0.7171, 0.4302, 0.7136], ["O", 0.5379, 0.1497, 0.8147], ["O", 0.3772, 0.9254, 0.6094], ["Si", 0.1987, 0.1316, 0.5296], ["Si", 0.2926, 0.9241, 0.9181], ["Si", 0.2634, 0.6943, 0.2303], ["Y", 0.4252, 0.3521, 0.4957], ["O", 0.5877, 0.7131, 0.1762], ["O", 0.9362, 0.0688, 0.2605], ["O", 0.2258, 0.8374, 0.2287], ["O", 0.936, 0.3993, 0.5768], ["O", 0.1232, 0.515, 0.6184], ["O", 0.1643, 0.1049, 0.3966], ["Si", 0.0551, 0.5457, 0.2001], ["Si", 0.4165, 0.2664, 0.1354], ["O", 0.8115, 0.0001, 0.9154], ["O", 0.7201, 0.6889, 0.7813], ["Si", 0.9855, 0.2678, 0.9256], ["Y", 0.2138, 0.5883, 0.4657], ["Y", 0.194, 0.2724, 0.2876], ["Y", 0.7916, 0.5114, 0.8606], ["O", 0.3894, 0.9368, 0.3837], ["O", 0.5448, 0.9596, 0.1987], ["O", 0.1464, 0.0355, 0.6179], ["O", 0.6045, 0.7816, 0.5988]]}, "run_times": ["r²SCAN and HSE06 on the channel's crystal in our DFT code (4 atoms): 11 s on 16 vCPUs (Intel Xeon).", "melt, quench and vibrations of the glass with PET-MAD, 6 runs (108 atoms): 786 to 2,354 s each on 4 vCPUs (AMD EPYC, Intel Xeon).", "r²SCAN relaxation of the glass in our DFT code, 6 runs (108 atoms): 112 to 362 s each on 16 vCPUs (AMD EPYC, Intel Xeon).", "levels of the glass in our DFT code, once with HSE06 and twice with dielectric-dependent PBE0, 6 runs (108 atoms): 221 to 355 s each on 16 vCPUs (AMD EPYC, Intel Xeon).", "melt and quench of the insulator on the channel with PET-MAD, 10 runs (285 atoms): 1,086 to 1,793 s each on 16 vCPUs (AMD EPYC).", "r²SCAN relaxation of the stack in our DFT code, 10 runs (375 atoms): 290 to 603 s each on 16 vCPUs (AMD EPYC, Intel Xeon)."]}